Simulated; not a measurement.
{"formula": "Ni2SiO4", "space_group": "Pnma", "property": "orbital make-up of the electronic states", "method": {"name": "r²SCAN+U (U = 2.4 eV on Ni), with Löwdin's projections of the states", "program": "our DFT code", "known_error": "In our tests on eleven compounds of Cr to Ni, VASP's U, which acts on other orbitals than our DFT code's, gave the d states 1 to 9 points more of the valence edge, in one made the lowest empty state another band's, and moved the d states' centre up by up to 0.4 eV and the anion's p down by up to 0.6 in the five where those were compared, while another choice of orbitals often changes a share by 10 to 60% of itself."}, "notes": ["Our DFT code projects the states on free atoms' orbitals, made orthogonal by Löwdin's method, and our own script averages over energy, so counts and shares are approximate.", "A shell's centre is the mean energy of the middle 80% of its filled states, over all its element's atoms, and its marks are the means around their 10% and 90% points. Its count includes its share of the bonds, so a formally empty shell has one too.", "What a shell has below the lowest energy that is counted, as in the 2s bands of N, O and F, is left out, so its count can be short.", "Energies are from the valence-band top, and states are counted down to −12 eV. A shell may have gaps between its marks, so its centre is a mean and needn't be a level. Weight in a distant band can pull a mark far out, and the centre too.", "The U lowers the filled states of the shell that it acts on and raises the empty ones, so these figures depend on its size.", "The shares of the highest filled and the lowest empty state are means over any states that are degenerate with them. Those within 0.3 eV can differ, since a flatter band nearby can outweigh that state.", "The rest of the states lies in shells that aren't named, such as most elements' outer s, or in no orbital, as between the atoms. Most metals' empty p shells aren't projected on, so their neighbours' counts and shares take in part of that weight.", "The remaining notes are on the crystal's structure and ground state.", "In our tests on oxides of divalent Mn or Ni, the gap in r²SCAN with a U was mostly too narrow, by up to 1.8 eV.", "r²SCAN+U can choose the wrong magnetic order, or give one to a crystal that really has none."], "values": {"filled_shells": {"Ni 3d": {"electrons_per_atom": 8.2, "centre_eV": -2.56, "lower_mark_eV": -5.3, "upper_mark_eV": -1.0}, "Si 3p": {"electrons_per_atom": 0.9, "centre_eV": -5.07, "lower_mark_eV": -6.6, "upper_mark_eV": -2.1}, "O 2p": {"electrons_per_atom": 5.2, "centre_eV": -3.52, "lower_mark_eV": -6.3, "upper_mark_eV": -0.9}}, "shares_within_0.3_eV_of_the_valence_band_top_percent": {"O 2p": 67, "Ni 3d": 31, "Si 3p": 1, "the rest": 2}, "shares_within_0.3_eV_of_the_conduction_band_bottom_percent": {"Ni 3d": 86, "O 2p": 9, "Si 3p": 2, "the rest": 4}, "shares_of_the_highest_filled_state_percent": {"O 2p": 75, "Ni 3d": 24, "the rest": 1}, "shares_of_the_lowest_empty_state_percent": {"Ni 3d": 85, "O 2p": 5, "Si 3p": 2, "the rest": 7}}, "structure": {"cell": {"a": 10.139, "b": 5.92, "c": 4.735}, "sites": [["Ni", "4a", 0, 0, 0], ["Ni", "4c", 0.2268, 0.25, 0.4928], ["Si", "4c", 0.4058, 0.25, 0.9267], ["O", "4c", 0.055, 0.25, 0.7171], ["O", "4c", 0.4065, 0.25, 0.2683], ["O", "8d", 0.163, 0.5301, 0.2744]], "relaxed_in": "r²SCAN+U (U = 2.4 eV on Ni)", "starting_structure": "a measured one from the Crystallography Open Database"}, "ground_state": {"method": "r²SCAN+U", "program": "our DFT code", "energy_above_hull_meV_per_atom": 0, "magnetic_order": "antiferromagnetic"}, "run_times": {"this_property": ["Our DFT code, r²SCAN+U single point with density of states (56 atoms, 45 k-points, 360-point k-mesh for the density of states, spin-polarised): 8.3 min on 16 vCPUs (AMD EPYC)."]}}